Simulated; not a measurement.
{"formula": "Ag2MgF4", "space_group": "I4/mmm", "property": "spin–orbit splittings at the band edges", "method": {"name": "r²SCAN with spin–orbit coupling", "program": "dft", "known_error": "In our tests on 11 semiconductors with no atom heavier than tellurium, r²SCAN's split-off energies were typically 5% under the measured ones (in Carrier and Wei, arXiv:cond-mat/0403409), while its gaps are usually too narrow, and its spin splittings have had only one test against measurement (Sakano et al., arXiv:1205.3005)."}, "notes": ["The bands, and so the gap, were made self-consistent with spin–orbit coupling, with no atom moved.", "The crystal has an inversion, which with time reversal keeps every level twofold, so no band's spins are split.", "Coordinates of k are in the reciprocal axes of the conventional cell.", "The remaining notes are on the crystal's structure and ground state.", "r²SCAN puts Cu's and Ag's filled d levels too high, so such a compound's gap is typically 1 to 2 eV too narrow, and can close."], "values": {"r²SCAN_gap_without_the_coupling_eV": 1.92, "r²SCAN_gap_with_the_coupling_eV": 1.83, "valence_top_at": "near k = (0.5, 0, 0)", "conduction_bottom_at": "Γ", "valence_spin_splitting_meV": 0, "valence_spin_splitting_coefficient_α_eV_Å": 0, "conduction_spin_splitting_meV": 0, "conduction_spin_splitting_coefficient_α_eV_Å": 0}, "structure": {"cell": {"a": 3.872, "c": 12.28}, "sites": [["Ag", "4e", 0, 0, 0.3482], ["Mg", "2a", 0, 0, 0], ["F", "4c", 0, 0.5, 0], ["F", "4e", 0, 0, 0.1616]], "relaxed_in": "r²SCAN", "starting_structure": "a calculated one from the Alexandria database"}, "ground_state": {"method": "r²SCAN", "program": "dft", "energy_above_hull_meV_per_atom": 37, "magnetic_order": "none"}, "notes_on_the_results": {"notes": ["Without the coupling, neither edge is a threefold level that lies clear of the other bands, so no split-off energy is given."]}, "run_times": {"this_property": ["r²SCAN+SOC single point with band energies (7 atoms, 100 k-points, with a search for the band edges over many further k-points): 10 s on 16 vCPUs (AMD EPYC)."]}}